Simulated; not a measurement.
{"formula": "Y2AuSi", "space_group": "Amm2", "property": "optical response and colour of a metal", "method": {"name": "r²SCAN", "program": "dft", "known_error": "In our tests on 21 metals, its reflectance near 633 nm missed the measured one by 4 percentage points in the median, but by 19 to 28 in copper, TiN and AuAl₂, and in an earlier test by 38 in VN."}, "notes": ["The spectrum is that of independent particles, without local fields or spin–orbit coupling. The free electrons' damping isn't calculated, but taken as 0.1 eV. The transitions between bands are smeared by 0.1 eV, and their lifetimes, which would smooth peaks and dips, are left out.", "A reflectance is a flat surface's at normal incidence, and the colour is that of its mirror reflection in daylight. They and ε are means over polarisations. The film is free-standing and has that mean ε, and the sunlight is AM1.5G. The sphere is far smaller than the wavelength, and a value for a range is a mean over photon energy. The dip is the lowest clear local minimum from 390 to 750 nm, and its place is only rough.", "r²SCAN puts the filled d bands of Au too high, so any transitions from them begin too low, in a true metal by some tenths of an eV.", "The lowest plasmon is taken as the first energy at which ε₁ rises through zero with an ε₂ under 2, or under 5 if that zero is sharp. The strongest peak of energy loss can lie far higher. Over 8 eV ε₁ often grazes zero, so the plasmon can be many eV wide, and another zero could have counted. Its energy hasn't been tested against measurement."], "structure": {"cell": {"a": 4.219, "b": 4.102, "c": 10.808}, "sites": [["Y", "2a", 0, 0, 0], ["Y", "2b", 0.5, 0, 0.2783], ["Au", "2a", 0, 0, 0.7188], ["Si", "2b", 0.5, 0, 0.5596]], "relaxed_in": "r²SCAN", "starting_structure": "a calculated one from the Open Quantum Materials Database"}, "values": {"unscreened_plasma_energy_of_free_electrons_eV": 2.73, "least_unscreened_plasma_energy_over_polarisations_eV": 1.88, "polarisation_of_plasmon_and_onset": "along b", "lowest_plasmon_eV": 13.54, "interband_onset_eV": null, "reflectance_percent": {"450 nm": 47, "550 nm": 48, "633 nm": 51, "650 nm": 50}, "permittivity_at_633_nm": {"ε1": 3.4, "ε2": 20}, "dip_in_reflectance": {"wavelength_nm": 690, "reflectance_percent": 47}, "interband_ε2": {"0.5 eV": 27, "0.75 eV": 22, "1 eV": 24, "1.25 eV": 16, "1.5 eV": 23, "2 eV": 19, "3 eV": 8.1, "5 eV": 10}, "colour_CIELAB": {"L*": 76, "a*": 0, "b*": 2, "C*": 2}, "sunlight_absorbed_by_an_opaque_piece_percent": 50, "daylight_through_a_10_nm_film_percent": 27, "width_of_hyperbolic_range_eV": 0.0, "absorption_of_a_small_sphere_in_water_um2_per_um3": {"400 to 700 nm": 20, "700 to 1350 nm": 6.1}, "mean_interband_ε2_from_800_to_2500_nm": 22}, "ground_state": {"method": "r²SCAN", "program": "dft", "energy_above_hull_meV_per_atom": 13, "magnetic_order": "none"}, "notes_on_the_results": {"notes": ["The free electrons' plasma energy is 2.73 eV (2.0 along a, 3.9 along b and 1.9 along c). The plasmon is given for light polarised along b, where the crystal conducts best. That polarisation's ε₁ first rises through zero at 1.25 eV, but with an ε₂ of 13 that is too damped to count as a plasmon. The lowest zero that is sharp, or has little loss, is the plasmon at 13.54 eV.", "Up to 8 eV, the mean ε₂ of the transitions between bands has local peaks of 24 at 1.6 eV and 10 at 5.1 eV. For light polarised along b, the ε₂ of the transitions between bands is already over 1 at 0.3 eV, the lowest energy that is looked at, so no onset is given. A clear window, in which it stays under 1 just above the plasmon, is looked for only where the plasmon lies under 5 eV.", "At 633 nm, depending on the polarisation, it reflects 54% along a, 48% along b and 51% along c, a contrast of 6 points.", "Between 0.5 and 5 eV, a small sphere of it in water absorbs with its most prominent peak at 3.57 eV, where its cross-section for each volume is 37 μm² per μm³ and ε is 1.1 + 6.4i for the polarisation that absorbs most. The sphere's plasmon needs ε₁ near −3.5 and a small ε₂.", "From 0.3 eV, the lowest energy that is looked at, to 1.24 eV, ε₁ is negative for one polarisation and positive for another, and that is the widest of several such stretches. But to count as hyperbolic it has to be larger in size than ε₂ in both, and no such range is 0.05 eV wide. Within that stretch it comes nearest at 0.44 eV, where ε is 8.5 + 30i along a, −43 + 50i along b and 20 + 24i along c."]}, "run_times": {"this_property": ["r²SCAN single point with independent-particle optics (4 atoms, 672 k-points, 336-point k-mesh for the optics, 60 bands, k·p interpolation between the k-points): 34 s on 4 vCPUs (AMD EPYC)."]}}